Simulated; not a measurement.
{"formula": "Y2Nb4Al3N3", "space_group": "C2/c", "property": "electric field gradients and quadrupole couplings", "method": {"name": "r²SCAN", "program": "dft", "known_error": "In our tests on 74 crystals, 83 quadrupole couplings of various elements lay typically 10% from the measured ones, and within 25% four times in five, though small ones can be far off."}, "notes": ["The gradients are for atoms at rest. Vzz is the tensor's principal value of largest size. A coupling is the size of eQVzz/h, for the isotope's tabulated quadrupole moment Q (Stone, IAEA, INDC(NDS)-0833, 2021). A site's number counts its element's sites in the structure's order."], "caution": "Some of these results are doubtful; see the notes after them.", "values": {"sites": {"Y": {"Vzz_1e21_V_per_m2": 2.98, "asymmetry": 0.12}, "Nb1": {"Vzz_1e21_V_per_m2": -2.25, "asymmetry": 0.2, "isotope": "93Nb", "quadrupole_coupling_size_MHz": 17.4, "highest_NQR_line_MHz": 2.89}, "Nb2": {"Vzz_1e21_V_per_m2": -2.01, "asymmetry": 0.04, "isotope": "93Nb", "quadrupole_coupling_size_MHz": 15.5, "highest_NQR_line_MHz": 2.59}, "Al1": {"Vzz_1e21_V_per_m2": -3.36, "asymmetry": 0.33, "Vzz_axis": "at 89° to its shortest bond (to Al)", "isotope": "27Al", "quadrupole_coupling_size_MHz": 11.9, "highest_NQR_line_MHz": 3.5}, "Al2": {"Vzz_1e21_V_per_m2": -3.37, "asymmetry": 0.3, "Vzz_axis": "at 89° to its shortest bond (to Al)", "isotope": "27Al", "quadrupole_coupling_size_MHz": 11.9, "highest_NQR_line_MHz": 3.52}, "N1": {"Vzz_1e21_V_per_m2": 0.65, "asymmetry": 0.71, "isotope": "14N", "quadrupole_coupling_size_MHz": 0.324, "highest_NQR_line_MHz": 0.3}, "N2": {"Vzz_1e21_V_per_m2": -0.43, "asymmetry": 0.92, "isotope": "14N", "quadrupole_coupling_size_MHz": 0.212, "highest_NQR_line_MHz": 0.208}}}, "structure": {"cell": {"a": 9.65, "b": 5.598, "c": 14.246, "beta": 103.21}, "sites": [["Y", "8f", 0.0414, 0.0795, 0.8859], ["Nb", "8f", 0.1096, 0.4137, 0.0773], ["Nb", "8f", 0.2257, 0.4204, 0.4224], ["Al", "4e", 0, 0.4299, 0.25], ["Al", "8f", 0.2445, 0.1614, 0.2507], ["N", "4c", 0.25, 0.25, 0], ["N", "8f", 0.0821, 0.2441, 0.5]], "relaxed_in": "r²SCAN", "starting_structure": "a calculated one from the Open Quantum Materials Database"}, "ground_state": {"method": "r²SCAN", "program": "dft", "energy_above_hull_meV_per_atom": 125, "magnetic_order": "none"}, "notes_on_the_results": {"notes": ["By Löwdin's projections, Al1's p orbital along the axis of Vzz holds 1.00 electrons, and the two across it 0.73 each on average; Al2's p orbital along the axis of Vzz holds 0.99 electrons, and the two across it 0.73 each on average. These counts move charge from anions to cations, so they compare only between sites with like neighbours, and to about 0.03 electron. In our tests such counts followed large changes of a gradient, but not always those of about 10%.", "At Y, Nb1, Nb2, N1 and N2, a coarser mesh of k-points may change the gradient by up to a quarter, or by 0.04 × 10²¹ V/m² where it is small.", "Where the asymmetry is near 1, Vzz's sign and axis say little."]}, "run_times": {"this_property": ["r²SCAN single point with electric field gradients, 2 runs (24 atoms): 29 s (243 k-points) and 69 s (576 k-points) on 16 vCPUs (Intel Xeon).", "r²SCAN single point (24 atoms, 243 k-points): 48 s on 16 vCPUs (Intel Xeon).", "Together these used 39 vCPU-minutes."]}}